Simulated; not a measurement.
{"formula": "NiAlAm3S7", "space_group": "P6_3", "property": "refractive index and optical absorption", "method": {"name": "r²SCAN by independent particles, moved to HSE06's gap, without excitons, local fields, phonons or spin–orbit coupling", "program": "dft", "known_error": "In our test on PbTe, whose gap spin–orbit coupling nearly closes, this method falsely made it a solar cell of 28% efficiency."}, "notes": ["Spin–orbit coupling, which is left out, splits a partly filled f shell, and may change the gap and this spectrum markedly.", "HSE06 can open a false gap in a magnetic chalcogenide, pnictide or intermetallic compound of V, Cr, Fe, Co or Ni that is really a metal, or make a real gap far too wide: in one of our tests three times the measured one.", "The onsets share the error of HSE06's gap. We have no test on such magnets, and in our tests on four magnetic dioxides of actinides HSE06 missed the measured gap by 0.3 eV on average.", "The remaining notes are on the crystal's structure and ground state.", "Nearly all the compounds of Am from which the hull is built are copies of like elements' compounds, so a missing competing phase is likelier than usual.", "A partly filled 5f shell has several states in r²SCAN, and a calculation can end in one that is up to 0.1 eV per atom above the lowest, with another gap and another ranking of the magnetic orders. In our tests against measurement, r²SCAN bound trivalent americium too weakly, by about 0.8 eV for each Am atom, and tetravalent by 0.4. So it can make americium divalent where it really isn't.", "The ground state's moments on americium are the spins alone, without the orbital moments that spin–orbit coupling brings. In trivalent americium, the usual kind, the orbital moment cancels the spin, so americium may really have no moment.", "r²SCAN puts the filled 5f levels of americium too high and the empty ones too low, so the real gap may be much wider than r²SCAN's.", "With spin–orbit coupling a gap in r²SCAN is usually too narrow, so it needn't be nearer the real one than the gap without.", "r²SCAN can choose the wrong magnetic order, or give one to a crystal that really has none."], "caution": "Some of these results are doubtful; see the notes after them.", "structure": {"cell": {"a": 9.761, "c": 6.23}, "sites": [["Ni", "2a", 0, 0, 0], ["Al", "2b", "1/3", "2/3", 0.0904], ["Am", "6c", 0.1459, 0.3764, 0.661], ["S", "2b", "1/3", "2/3", 0.4501], ["S", "6c", 0.0937, 0.2229, 0.2603], ["S", "6c", 0.0935, 0.573, 0.9433]], "relaxed_in": "r²SCAN", "starting_structure": "a guess, made by putting other elements into another crystal's structure, with its cell estimated from like compounds, by learned potentials and a fit to DFT's volumes"}, "values": {"refractive_index_at_long_wavelengths": 3.58, "electronic_permittivity": 12.8, "refractive_index_at_589_nm": 1.67, "refractive_index_at_589_nm_by_polarisation": {"across c": 1.61, "along c": 1.84}, "birefringence_at_long_wavelengths": 0.258, "birefringence_at_589_nm": 0.23, "abbe_number": null, "onset_of_direct_absorption_at_1_per_μm_eV": 1.44, "onset_above_band_gap_eV": 0.03, "onset_of_direct_absorption_at_10_per_μm_eV": 1.44, "direct_absorption_at_589_nm_per_μm": 51, "efficiency_of_an_ideal_solar_cell_0.5_μm_thick_by_direct_absorption_percent": 31.9}, "ground_state": {"method": "r²SCAN", "program": "dft", "energy_above_hull_meV_per_atom": 18, "magnetic_order": "ferrimagnetic"}, "notes_on_the_results": {"notes": ["Spin–orbit coupling takes much of r²SCAN's gap, so this spectrum, which lacks it, may be far from the real one.", "Every transition is moved up by 1.28 eV, which makes the least direct gap 1.44 eV, as in HSE06. The band gap in HSE06 is 1.40 eV, and without phonons nothing is absorbed between the two.", "The transition across r²SCAN's least direct gap, at M, is weak: its Kane energy 2|p|²/m is 0.06 eV, as a mean over polarisations (0.08 across c and 0.02 along c). That is summed over the 2 transitions within about 0.03 eV of the lowest. No transition at that point up to 3.0 eV higher has a mean Kane energy of 1 eV. But absorption is strong just above that gap, so the transition across the least direct gap doesn't describe the edge.", "Up to 8 eV, the mean ε₂, smoothed by 0.1 eV, has peaks of 32 at 1.6 eV and 3.7 at 3.0 eV.", "Light of 589 nm lies above the direct gap, so the index there is the real part of a complex one, which we haven't tested and which can change fast with the wavelength. The mean index doesn't rise from 656 nm to 486, where it is 2.32 and 1.54, so it has no Abbe number.", "Sunlight (AM1.5G) offers 32.9 mA/cm² above the band gap of 1.40 eV, of which a film 500 nm thick on a mirror, with no reflection at its front, absorbs 31.4. With only the radiative loss of a perfect absorber with that gap, a film's efficiency would be 31.9%. That is as uncertain as the absorption near the edge.", "The shift exceeds the gap that it corrects, so the strength of the absorption near the edge is uncertain. Where that absorption is strong, the index is uncertain too, even at long wavelengths. In a magnet one shift for all transitions is crude, and those within an ion's own shell, which colour many such crystals, are missing. Its magnetic order, with its orbitals, has less symmetry than the given structure, and so adds to any difference between polarisations. Domains, or warmth, would average that part out. With Am, spin–orbit coupling could lower the edge by anything from almost nothing to about 1.2 eV, and no value from this spectrum is corrected for that. If p, d or f levels of Am form a band edge, spin–orbit coupling mixes them, which can brighten a weak or forbidden transition, though not one that parity forbids. r²SCAN misplaces the f levels of Am, so the transitions from or to them are unreliable.", "The remaining notes are on the crystal's structure and ground state.", "In its magnetic order, a distortion shifts atoms by up to 0.02 Å, which is averaged out in the structure that is given."]}, "run_times": {"this_property": ["HSE06 single point with band energies (24 atoms, 18 k-points, bands at 6 k-points, spin-polarised): 33 min on 16 vCPUs (Intel Xeon).", "HSE06 single point with band energies (24 atoms, 18 k-points, bands at 6 k-points, spin-polarised): 7.8 min on 32 vCPUs (Intel Xeon).", "PBEsol+U single point, 2 runs (24 atoms, 9 k-points, spin-polarised): 41 s to 1.9 min each on 4 vCPUs (Intel Xeon).", "PBEsol+U search for the lowest filling of the orbitals (24 atoms, 9 k-points, spin-polarised, light settings): 6.7 min on 4 vCPUs (Intel Xeon).", "r²SCAN single point with independent-particle optics, 2 runs (24 atoms, 72 k-points, spin-polarised): 5.2 min (1 k-point for the optics, 112 empty bands) and 30 min (179 empty bands, k·p interpolation between the k-points) on 16 vCPUs (Intel Xeon).", "Together these used 23 vCPU-hours."]}}